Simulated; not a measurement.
{"material": "amorphous Sc₀.₇Mg₀.₃O₀.₈₂N₀.₃₅ on GaN", "family": "amorphous insulators on GaN and silicon carbide", "design": {"channel": "GaN", "host": "Sc", "guest": "Mg", "share": 0.3, "nitrogen": 0.3}, "what": "band alignment of amorphous Sc₀.₇Mg₀.₃O₀.₈₂N₀.₃₅ on GaN(0001)", "method": "The line-up is the mean of 3 stacks in r²SCAN, and the insulator's edges are the median of 5 vibrating cells in dielectric-dependent PBE0. All were quenched with the learned potential PET-MAD. The channel's edges are HSE06's, with spin–orbit coupling. The code is our DFT code, but for the channel's lattice and spin–orbit shift and the permittivity, which are VASP's. The interfaces are abrupt, with no interlayer. A stack has a gap if r²SCAN gives it over 0.3 eV at its one k-point. The others are averaged in, and the barriers are unsound if they are the majority. VASP is version 6.6.1, in our patched build r9 for the channel, and our patched build r10 for the permittivity. Stacks and cells of the glass are tested by their structures, with limits of our own, and those that fail are left out of the means. A stack fails if no chain of bonds leads through its insulator, if it holds a molecule of N₂, or if it partly crystallised. A cell of the glass fails for either of the last two reasons, and also counts as partly crystallised if neighbouring cations' bond-order vectors q₆ overlap by over 0.5 on average. One with a bond between two anions is also run in r²SCAN on 2×2×2 k-points, and fails unless it has a gap of at least 0.5 eV there. Any that fail several tests are counted under only one. The method's own check against measurements was made without these tests. PET-MAD gives forces in two ways, as the gradient of its energy and by a quicker direct prediction, which needn't agree with it. The glass alone was quenched with the gradient. The stacks, and the glasses in the method's own check against measurements, were quenched with the direct forces. On average, the middles of the stacks' films are 90% as dense as the glass. The optical permittivity is from r²SCAN in VASP.", "check_against_measurements": {"summary": "Barriers for holes were compared with 18 photoemission values from three groups, mostly of simple oxides on GaN. A change of insulator within one group's values was 0.63 eV off, against 1.03 eV for predicting no change, but among the metal oxides alone it was hardly better than predicting no change. Barriers for electrons failed the same check (1.6 eV off, no better than no change), and oxynitrides, the interface's own dipole and the other properties are unchecked.", "properties": {"barrier for holes": {"bar": "missed, with an error in a change of 0.63 eV, where 0.5 was allowed and predicting no change gives 1.03", "least_change_taken_as_resolved": "0.65 eV"}}, "failed": {"barrier for electrons": "an error in a change of 1.63 eV, against a bar of 0.50 and 1.60 for predicting no change"}}, "known_limit": "Against 12 measured cases on GaN and SiC, ten of this method's conduction edges were within about 0.8 eV, as often high as low. MgO's was about 3 eV too low, and that of an oxide of Al and Ti 1.5 eV too high. So a change in the barrier for electrons between insulators was no better than predicting none.", "caveats": ["By our own rule, a cell is partly crystallised if its cations' strongest Bragg peak is over half a perfect crystal's. Glassy ones have 0.15 to 0.4 of it, and some lie between.", "The hybrid's gaps of these glasses can miss those of real films by about 2 eV either way. Silica's is 9.9 eV against a measured 8.9 (Afanas'ev and Stesmans, 2000), and MgO's barriers on GaN are 2.3 eV for holes and 0.1 for electrons, against a measured 1.2 and 2.8 (Supardan and colleagues, 2019)."], "percent_of_stacks_with_a_gap": null, "channel_gap_ev": 3.154, "values": {"electron_barrier_ev": null, "hole_barrier_ev": null, "insulator_gap_ev": 4.056, "density_g_cm3": 3.471, "optical_permittivity": 4.699}, "standard_errors_of_sampling": {"electron_barrier_ev": null, "hole_barrier_ev": null, "insulator_gap_ev": 0.042, "density_g_cm3": 0.041, "optical_permittivity": 0.057}, "tests_of_the_structures": {"stacks": {"calculated": 10, "passed": 3, "partly_crystallised": 7}, "cells_of_the_glass": {"calculated": 6, "passed": 5, "partly_crystallised": 1}}, "definitions": "The barrier for holes is the channel's valence edge less the insulator's, and that for electrons is the insulator's conduction edge less the channel's. By our own rule, the glass's valence edge passes over one filled level for every 20 anions, which in oxides usually puts it 0.2 to 0.7 eV under the highest, and with nitrogen can put it further. Its conduction edge passes over up to as many empty levels that are spread over fewer than ten atoms.", "notes_on_the_results": {"why_null": "Values of percent_of_stacks_with_a_gap, electron_barrier_ev and hole_barrier_ev that aren't known to be sound are left out."}, "run_times": ["r²SCAN and HSE06 on the channel's crystal in our DFT code (4 atoms): 11 s on 16 vCPUs (Intel Xeon).", "melt and quench of the insulator on the channel with PET-MAD, 10 runs (300 atoms): 1,088 to 1,897 s each on 16 vCPUs (AMD EPYC, Intel Xeon).", "r²SCAN relaxation of the stack in our DFT code, 10 runs (390 atoms): 374 to 1,175 s each on 16 vCPUs (AMD EPYC, Intel Xeon).", "melt, quench and vibrations of the glass with PET-MAD, on its energy's gradient, 6 runs (115 atoms): 2,660 to 3,699 s each on 4 vCPUs (AMD EPYC, Intel Xeon).", "r²SCAN relaxation of the glass in our DFT code, 6 runs (115 atoms): 99 to 549 s each on 16 vCPUs (AMD EPYC, Intel Xeon).", "levels of the glass in our DFT code, once with HSE06 and twice with dielectric-dependent PBE0, 6 runs (115 atoms): 257 to 575 s each on 16 vCPUs (AMD EPYC, Intel Xeon)."]}